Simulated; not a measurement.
{"formula": "Ge8Te7Se", "space_group": "R3m", "property": "Seebeck coefficient against doping and temperature", "of": {"carriers": "electrons"}, "method": {"name": "Boltzmann equation at a constant relaxation time, on HSE06's bands with spin–orbit coupling, as our own script fitted them to its levels and r²SCAN's", "program": "The DFT code and BoltzTraP2 26.3.1", "known_error": "In our tests on 16 doped crystals with gaps under 1 eV in r²SCAN, it missed 66 measured coefficients by 20 μV/K in the median, and nine in ten by under 70."}, "notes": ["BoltzTraP2 interpolated the bands from 594 k-points that symmetry leaves distinct, and misses further points near the edges by about 4 meV.", "Each mass is that of one parabolic band with as many electrons and the same conductivity or Seebeck coefficient. Those are of the electrons alone, and count the undoped crystal's own among them.", "The values without an axis are for grains of all orientations side by side.", "While one sign of carrier conducts, the coefficient depends on how the relaxation time changes with energy, and not on its length. The second set of values has scattering in proportion to the density of states, which in doped crystals missed measurements by more, nearly always falling short, and sometimes had the wrong sign.", "Doping only moves the Fermi level in the static crystal's bands, which is crude at 10²¹ per cm³. Phonon drag and polarons are left out, and whether the crystal can be so doped or so heated isn't calculated."], "caution": "Some of these results are doubtful; see the notes after them.", "values": {"net_doping_per_cm3": [1e+18, 1e+19, 1e+20, 1e+21], "seebeck_coefficient_microvolt_per_K": {"300 K": [-319, -148, -79, -51], "600 K": [-394, -274, -156, -100], "900 K": [25, -312, -234, -143]}, "seebeck_coefficient_with_scattering_by_density_of_states_microvolt_per_K": {"300 K": [-249, -86, -10, -2], "600 K": [-338, -165, -37, -7], "900 K": [-169, -214, -79, -19]}, "seebeck_coefficient_by_axis_microvolt_per_K": {"a": {"300 K": [-339, -166, -91, -55], "600 K": [-370, -303, -179, -108], "900 K": [144, -304, -262, -152]}, "c": {"300 K": [-310, -138, -68, -44], "600 K": [-412, -252, -133, -88], "900 K": [-176, -321, -204, -128]}}, "conductivity_over_relaxation_time_1e18_per_ohm_m_s": {"300 K": [0.12, 1.1, 8.1, 63], "600 K": [0.1, 0.92, 7.8, 62], "900 K": [0.46, 0.9, 7.3, 61]}, "conductivity_over_relaxation_time_by_axis_1e18_per_ohm_m_s": {"a": {"300 K": [0.059, 0.58, 5.6, 58], "600 K": [0.066, 0.57, 5.8, 58], "900 K": [0.43, 0.68, 5.8, 57]}, "c": {"300 K": [0.24, 2.1, 13, 72], "600 K": [0.18, 1.6, 12, 71], "900 K": [0.52, 1.4, 10, 68]}}, "undoped_seebeck_coefficient_microvolt_per_K": {"300 K": 113, "600 K": 141, "900 K": 115}, "undoped_seebeck_coefficient_with_scattering_by_density_of_states_microvolt_per_K": {"300 K": -635, "600 K": -270, "900 K": -125}, "undoped_seebeck_coefficient_by_axis_microvolt_per_K": {"a": {"300 K": 529, "600 K": 337, "900 K": 229}, "c": {"300 K": -379, "600 K": -170, "900 K": -103}}, "undoped_conductivity_over_relaxation_time_1e18_per_ohm_m_s": {"300 K": 0.00011, "600 K": 0.045, "900 K": 0.47}, "undoped_conductivity_over_relaxation_time_by_axis_1e18_per_ohm_m_s": {"a": {"300 K": 8.7e-05, "600 K": 0.041, "900 K": 0.46}, "c": {"300 K": 0.00015, "600 K": 0.052, "900 K": 0.48}}, "undoped_carriers_of_each_sign_per_cm3": {"300 K": 420000000000000.0, "600 K": 2e+17, "900 K": 2.4e+18}, "fermi_level_above_the_conduction_band_bottom_eV": {"300 K": [-0.03, 0.05, 0.2, 0.45], "600 K": [-0.13, 0.0, 0.17, 0.43], "900 K": [-0.19, -0.08, 0.12, 0.4]}, "conductivity_mass_in_electron_masses": {"300 K": [0.24, 0.26, 0.35, 0.45], "600 K": [0.29, 0.31, 0.36, 0.45], "900 K": [0.35, 0.35, 0.39, 0.47]}, "seebeck_mass_in_electron_masses": {"300 K": [0.26, 0.28, 0.59, 1.7], "600 K": [0.38, 0.41, 0.69, 1.8], "900 K": [0.66, 0.68, 0.93, 1.9]}, "highest_power_factor_over_relaxation_time_1e10_W_per_m_K2_s": {"300 K": 16, "600 K": 63, "900 K": 120}, "doping_at_that_power_factor_per_cm3": {"300 K": 1e+21, "600 K": 1e+21, "900 K": 1e+21}, "seebeck_coefficient_at_that_power_factor_microvolt_per_K": {"300 K": -51, "600 K": -100, "900 K": -143}, "with_a_coefficient_of_at_least_100_microvolt_per_K": {"highest_power_factor_over_relaxation_time_1e10_W_per_m_K2_s": {"300 K": 2.6}, "doping_at_that_power_factor_per_cm3": {"300 K": 3e+19}, "seebeck_coefficient_at_that_power_factor_microvolt_per_K": {"300 K": -101}}, "gap_of_these_bands_eV": 0.52}, "structure": {"cell": {"a": 8.284, "c": 21.624}, "sites": [["Ge", "3a", 0, 0, 0], ["Ge", "3a", 0, 0, 0.4993], ["Ge", "9b", 0.1585, 0.8415, 0.8318], ["Ge", "9b", 0.1654, 0.8346, 0.334], ["Te", "3a", 0, 0, 0.2663], ["Te", "9b", 0.1665, 0.8335, 0.0991], ["Te", "9b", 0.1666, 0.8334, 0.5991], ["Se", "3a", 0, 0, 0.7716]], "relaxed_in": "r²SCAN+rVV10", "starting_structure": "an ordered model of a disordered alloy, made by putting other elements into a structure from the Materials Project or the Crystallography Open Database and relaxing it with the learned potential PET-OMat"}, "ground_state": {"method": "r²SCAN+rVV10", "program": "dft", "energy_above_hull_meV_per_atom": 37, "magnetic_order": "none"}, "notes_on_the_results": {"notes": ["The bands are r²SCAN's, corrected by a fit to HSE06's own levels at 46 k-points. Near the edges the fit misses a point that is left out of it by about 8 meV, on average.", "The bands have a gap of 0.52 eV, against a gap of 0.36 eV in r²SCAN with spin–orbit coupling. HSE06 was made self-consistent on a thin k-mesh, which can widen a narrow gap by about 0.05 eV.", "Within 0.3 eV of their bottom, the conduction bands have minima at Γ (one valley), at Γ (one valley, 0.17 eV higher) and at Γ (one valley, 0.20 eV higher).", "The undoped crystal's own electrons and holes change the coefficient by 10 μV/K or more up to 10¹⁸ per cm³ at 600 K and up to 10¹⁹ at 900 K, and the second set's often at heavier doping and lower temperature too. Those values, of which some even have their sign reversed, hang on the gap, and on giving electrons and holes the same relaxation time.", "The undoped values hang on the gap, and the coefficient above all on the assumption that electrons and holes have the same relaxation time. At 300, 600 and 900 K the two sets disagree even in its sign, so the bands alone don't settle it. At 300 K they hold only for a perfect crystal, since a real one's defects can outnumber so few carriers. At 300 K the coefficient can be tens of μV/K off, since the sums count no state over 18 kT from the Fermi level.", "The highest power factor is sought among the dopings of 10¹⁷ to 10²¹ per cm³ that give the coefficient the carriers' own sign, and leave the Fermi level within 0.5 eV of the gap. At 300, 600 and 900 K it is still rising at one of those limits. At 300 K its coefficient is under 100 μV/K in size, so the carriers' own conduction of heat would leave a poor thermoelectric.", "The remaining notes are on the crystal's structure and ground state.", "In r²SCAN+rVV10, a gap as narrow as this crystal's is often half the real one, or less."]}, "run_times": {"this_property": ["r²SCAN single point (16 atoms, 3×3×3 k-mesh): 13 s on 4 vCPUs (Intel Xeon 6975P-C).", "r²SCAN single point (16 atoms, 98 k-points): 8 s on 16 vCPUs (AMD EPYC).", "r²SCAN single point with band energies (16 atoms, 4×4×4 k-mesh, bands at 51 k-points): 17 s on 16 vCPUs (AMD EPYC).", "r²SCAN single point with band energies, 3 runs (16 atoms, 4×4×4 k-mesh): from 40 s (bands at 22 k-points) to 55 s (bands at 25 k-points) on 4 vCPUs (Intel Xeon), summing to 2.3 min.", "r²SCAN+SOC single point with band energies, 17 runs (16 atoms, 4×4×4 k-mesh): from 31 s (bands at 4 k-points) to 1.8 min (bands at 63 k-points) on 16 vCPUs (AMD EPYC), summing to 21 min.", "Gaussian-process model of a hybrid's correction to the bands, 4 runs: 4 to 6 s each on 4 vCPUs (AMD EPYC), summing to 19 s.", "HSE06+SOC single point with band energies, 6 runs (16 atoms, 2×2×2 k-mesh, light settings): from 2.2 min (bands at 6 k-points) to 3.6 min (bands at 9 k-points) on 32 vCPUs (AMD EPYC), summing to 19 min.", "BoltzTraP2, band interpolation and Boltzmann transport (16 atoms, 32 bands, 594 irreducible k-points): 11 s on 4 vCPUs (AMD EPYC).", "BoltzTraP2, band interpolation and search for valleys (16 atoms, 32 bands, 594 irreducible k-points): 9 s on 4 vCPUs (AMD EPYC).", "Together these used 16 vCPU-hours."]}}